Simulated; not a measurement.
{"formula": "UO", "space_group": "R-3m", "property": "relaxed structure and ground state", "method": {"name": "optB88-vdW", "program": "VASP 6.6.1", "in_general": "The crystal is relaxed with density functional theory in VASP, a plane-wave PAW code, using optB88-vdW, a nonlocal van der Waals functional, with spin. DFT starts from a learned potential's guess (PET-MAD or PET-OMat) where that lies near the starting structure, and from the starting structure too where the guess goes far. A few collinear magnetic orders are tried wherever a moment survives, and the relaxation keeps the starting symmetry unless such an order lowers it. All this is at 0 K, for perfectly ordered crystals, without zero-point energy, spin–orbit coupling or a Hubbard U. VASP gives the energies, forces and stresses, and our own optimiser moves the atoms and the cell, with the stress corrected for the finite cutoff.", "caveats": ["The moments on uranium are the spins alone, without the orbital moment, which opposes the spin and is usually as large or larger. The real moments on uranium, and their order, may be quite different, and in many such metals they vanish.", "Spin–orbit coupling, which is left out, splits the 5f bands of uranium, and DFT can miss strong correlation in them, so the real states at the Fermi level may be quite different.", "A partly filled f shell can have several states, which VASP didn't search, so this one may not be the lowest. We haven't tested this functional against measurements on such crystals.", "The ground state's runs didn't search the filling of the open d or f shell, so a state of lower energy, perhaps with a gap, may have been missed.", "Rock-salt UO is known only with some C or N in place of O. This is the ideal pure compound."]}, "notes": ["The moments on uranium are the spins alone, without the orbital moment, which opposes the spin and is usually as large or larger. The real moments on uranium, and their order, may be quite different, and in many such metals they vanish.", "Uranium has no stable isotope, so this crystal is radioactive.", "A partly filled f shell can have several states, which VASP didn't search, so this one may not be the lowest. We haven't tested this functional against measurements on such crystals."], "caution": "Some of these results are doubtful; see the notes after them.", "structure": {"cell": {"a": 3.363, "c": 8.869}, "sites": [["U", "3a", 0, 0, 0], ["O", "3b", 0, 0, 0.5]], "relaxed_in": "optB88-vdW", "starting_structure": "a calculated one from the Materials Project", "before_relaxation": {"space_group": "Fm-3m", "cell": {"a": 4.863}, "sites": [["U", "4a", 0, 0, 0], ["O", "4b", 0.5, 0.5, 0.5]]}}, "values": {"volume_Å3_per_atom": 14.48, "density_g_per_cm3": 14.57, "formation_energy_eV_per_atom": -2.52, "band_gap_eV": 0.0, "magnetic_order": "ferromagnetic", "net_spin_moment_μB_per_formula_unit": 2.07, "largest_atomic_spin_moment_μB": 1.64}, "notes_on_the_results": {"notes": ["Relaxed UO: space group R-3m, 2 atoms in the primitive cell, 14.48 Å³ per atom, 14.57 g/cm³", "The crystal began in space group Fm-3m with 2 atoms in the primitive cell, and lost some of that symmetry.", "Neighbours: U has 6 O at 2.44 Å [UO₆ octahedron]. O has 6 U at 2.44 Å. The shortest U–U distance is 3.36 Å.", "Formation energy: −2.520 eV per atom, from α-U (space group Cmcm) and O₂ molecules.", "Magnetism: ferromagnetic, with a net moment of 2.07 μB per formula unit (μ₀M = 0.832 T). The pairs that O bridges at over 140° are U–O–U at 4.88 Å (180°). The moments within atomic spheres, whose radii are about 0.4 of each atom's shortest bond and so grow with it, are U 1.64, O −0.03 μB.", "This is the lowest state found from 15 collinear starts. On the structure to which parallel spins first relaxed, rougher runs with fewer k-points give the states these energies in meV per U, by the share of U–U pairs that are opposed: parallel, 0; 1/4 at 3.45 Å and half at 4.87 Å, +24; half at 3.45 Å and all at 4.87 Å, +30; 1/3 at 3.45 Å and 1/3 at 4.87 Å, +33. With each relaxed and with the full k-points, the best other state lies 8.2 meV per U higher. The list leaves out further states, from +77 up.", "Parallel spins gain 14.3 meV per U on leaving the crystal's symmetry, under which the electrons share a degenerate level's orbitals equally. That comes from filling some of those orbitals rather than others, together with the distortion, and mostly from the filling if the atoms hardly move.", "Spin–orbit coupling, which is left out here, splits an f shell's levels by itself, so the real crystal may have no such gain and no such distortion.", "Band gap (optB88-vdW): none, so it is a metal. The density of states at the Fermi level, averaged over about 0.1 eV, is 1.13 per eV per atom. Its spin polarisation is 59%, in favour of the majority spin. Spin–orbit coupling, which is left out, splits the 5f bands of uranium, and DFT can miss strong correlation in them, so the real states at the Fermi level may be quite different."]}, "run_times": {"this_calculation": ["The learned potential PET-OMat, first guess at the structure, which DFT may not use (2 atoms): 12 s on 4 vCPUs (AMD EPYC).", "VASP, optB88-vdW single point, 24 runs: from 8 s (2 atoms, 432 k-points, light settings) to 2.7 min (8 atoms, 1,024 k-points, spin-polarised) on 16 vCPUs, summing to 17 min.", "The learned potential PET-OMat, finite-difference Hessian to precondition DFT's relaxation, 10 runs: from 8 s to 13 s (both of those: 4 atoms) on 4 vCPUs (AMD EPYC), summing to 1.7 min.", "VASP, optB88-vdW relaxation, 10 runs (spin-polarised): from 54 s (2 atoms, 12×12×12 k-mesh, 3 steps) to 10 min (8 atoms, 1,024 k-points, 3 steps) on 16 vCPUs (AMD EPYC), summing to 42 min.", "VASP, optB88-vdW single point with band energies (2 atoms, 16×16×16 k-mesh, bands at 366 k-points, spin-polarised): 67 s on 16 vCPUs (AMD EPYC).", "Together these used 16 vCPU-hours."]}}